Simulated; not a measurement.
{"formula": "YSbS3", "space_group": "P2_1/m", "property": "point defect", "of": {"defect": "Te on Sb's site"}, "method": {"name": "r²SCAN+rVV10 supercell at one k-point, searched from several starting structures in PBEsol, corrected for its size, and set against HSE06's band edges", "program": "VASP 6.6.1, with our DFT code for the band edges and the permittivity, and pydefect 0.10.1 for the correction"}, "notes": ["Charges from +1 to −1 were calculated, in a supercell of 50 atoms whose images lie 11.0 Å apart. There, at one mean-value k-point, away from Γ, VASP relaxed eleven defect structures with PBEsol, and then, with r²SCAN+rVV10, the best at each charge that the defect held. A relaxation stops, often at its first step in the second functional, once it is predicted to gain under 4 meV more in the first or 8 meV in the second, and that gain is counted. One that runs out of steps may have up to 50 meV left. The size correction (after Kumagai and Oba) uses a static permittivity of 14 to 41 by axis.", "Only the nearest neighbours are listed, so longer bonds may be left out.", "The remaining notes are on the crystal's structure and ground state.", "Without spin–orbit coupling, a narrow gap in r²SCAN+rVV10 of a compound of Sb, Te, Hg or Tl can be too wide as well as too narrow."], "caution": "Some of these results are doubtful; see the notes after them.", "structure": {"cell": {"a": 7.529, "b": 3.992, "c": 7.664, "beta": 94.54}, "sites": [["Y", "2e", 0.0853, 0.25, 0.241], ["Sb", "2e", 0.4096, 0.25, 0.8234], ["S", "2e", 0.1298, 0.25, 0.6258], ["S", "2e", 0.462, 0.25, 0.3345], ["S", "2e", 0.8115, 0.25, 0.9727]], "relaxed_in": "r²SCAN+rVV10", "starting_structure": "a calculated one from the Alexandria database"}, "values": {"host_band_gap_eV": 1.38, "stable_charges": [1, -1], "further_charges_may_be_stable": true, "transition_levels": [{"charges": "+1/-1", "above_valence_band_eV": 0.84, "below_conduction_band_eV": 0.55}], "formation_energy_with_fermi_level_at_valence_band_top_eV": {"+1": -0.05, "0": 0.79, "-1": 1.62}, "formation_energy_with_fermi_level_in_mid_gap_eV": 0.64, "growth_for_these_energies": {"favours_the_defect": "most", "chemical_potentials_from_elements_at_0_K_eV": {"Te": 0.0, "Sb": -0.67}, "in_equilibrium_with": ["the phases into which the crystal would decompose, in its place", "elemental Te", "solid Sb₂S₃ from the Materials Project", "solid Y₂S₃ from the Materials Project", "solid YS₂ (structure by analogy)"]}, "capture_of_a_carrier": {"charge_before": -1, "captures": "hole", "zero_phonon_line_eV": 0.83, "relaxation_energy_eV": 0.38, "mean_phonon_energy_meV": 24, "huang_rhys_factor": 15.9, "classical_barrier_to_nonradiative_capture_eV": 0.14, "emission_peak_if_radiative_eV": 0.45, "emission_width_at_300_K_eV": 0.34}}, "ground_state": {"method": "r²SCAN+rVV10", "program": "our DFT code", "energy_above_hull_meV_per_atom": 32, "magnetic_order": "none"}, "notes_on_the_results": {"notes": ["Aligned by the mean electrostatic potential, HSE06's valence-band top lies 0.24 eV below r²SCAN+rVV10's, and its conduction-band bottom 0.18 eV above r²SCAN+rVV10's, whose gap is 0.96 eV with the supercell's settings. These values leave out spin–orbit coupling, which narrows the ground state's gap by 0.02 eV. Unless it is said below, a deep level stays put while those edges move, so its depth changes by that edge's shift.", "The level (+1/−1) takes more than one electron at once, but there the charge 0 lies 0.00 eV higher, so near that a negative U isn't shown.", "At a charge of +1, it has 3 S at 2.44 to 2.47 Å, where Sb had 3 S at 2.49 to 2.56 Å. At a charge of −1, it has 4 S at 2.54 to 2.85 Å, where Sb had 3 S at 2.49 to 2.56 Å, and lies 0.7 Å off the site.", "These energies put the crystal 32 meV per atom above its competing phases of other formulas, so it is taken as level with them, which narrows the chemical potentials' range or fixes them.", "At a charge of −1 the defect can capture a hole from the valence-band top, which frees 0.83 eV. The atoms then move, by 4.3 amu^½ Å in mass-weighted distance, and give 0.38 eV to phonons, so the emission peaks at 0.45 eV. Of that relaxation, 0.11 eV is the correction for the cell's size, mostly for the ions' polarisation beyond it. The motion and its forces are only those within the cell. By the forces that set off that motion, the phonons' mean energy is 24 meV, and so the Huang–Rhys factor is 16. That makes the band 0.22 eV wide at half its height in the cold, and 0.34 eV at 300 K. The two states' parabolas cross 0.14 eV up, which is the classical barrier to capture without light. Any error in HSE06's gap passes into these energies. This capture is at the level (0/−1), 0.83 eV above the valence-band top and 0.55 eV below the conduction-band bottom. That isn't among the levels above, since the state at a charge of 0 misses being stable by 0.00 eV where it comes nearest. In that state, with one unpaired electron and 43% of the atoms' spin on one Te, it has 4 S at 2.48 to 2.96 Å, where Sb had 4 S at 2.49 to 3.15 Å, and lies 0.4 Å off the site. Stiff modes rule the phonons' mean energy, so the Huang–Rhys factor is a lower bound. In our tests in GaN, this method's emission peaks were 0.15 to 0.9 eV too low.", "With the Fermi level less than 0.05 eV above the valence-band top its energy is below zero, so it would form until it had pushed the Fermi level back.", "The remaining notes are on the crystal's structure and ground state.", "The crystal's relaxation moved far from the starting structure.", "The crystal's strongest bonds, judged by their lengths, formed layers before its relaxation, and now form a three-dimensional network."], "on_the_method": {"known_error": "Twenty donors' levels were 0.15 eV from measured ones on average, but the seven deeper than 0.1 eV were 0.4 off and the worst 1.4; formation energies were 0.5 eV off for Schottky and Frenkel pairs, nearly all in halides, and a like calculation of neutral oxygen vacancies was 0.8 eV off."}}, "run_times": {"this_property": ["Our DFT code, r²SCAN single point, 2 runs (10 atoms): 9 s (40 k-points) and 15 s (168 k-points) on 4 vCPUs (AMD EPYC).", "Our DFT code, r²SCAN single point with band energies (10 atoms, 40 k-points, bands at 93 k-points): 6 s on 16 vCPUs (AMD EPYC).", "Our DFT code, r²SCAN single point with band energies (10 atoms, 40 k-points, bands at 11 k-points): 7 s on 4 vCPUs (AMD EPYC).", "Our DFT code, HSE06 single point with band energies (10 atoms, 72 k-points, bands at 1 k-point): 77 s on 16 vCPUs (Intel Xeon).", "Our DFT code, r²SCAN single point with band energies (10 atoms, 96 k-points, bands at 4 k-points): 10 s on 4 vCPUs (Intel Xeon).", "Our DFT code, r²SCAN DFPT Γ-point phonons, permittivity and Born charges with their ground state (10 atoms, 90 k-points, further k-points of its own for the field's response): 66 s on 16 vCPUs (Intel Xeon).", "pydefect, finite-size charge corrections, 11 runs: 2 s each on 4 vCPUs (Intel Xeon), summing to 22 s.", "Its runs, timed or not, include those on the perfect crystal, and any on an element, but not those behind its hull of competing phases."]}}